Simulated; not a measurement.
{"formula": "Ba7Pd4Pt", "space_group": "Cm", "property": "orbital make-up of the electronic states", "method": {"name": "r²SCAN, with Löwdin's projections of the states", "program": "our DFT code", "known_error": "In our tests on 61 crystals, our DFT code and VASP agreed within 0.05 eV on a centre and 1 point on a share nine times in ten, but another choice of orbitals often changes a share by 10 to 60% of itself, and typically moves a centre by 0.1 eV, or by 0.3 for an early metal's d and 0.7 for a metal's p."}, "notes": ["Our DFT code projects the states on free atoms' orbitals, made orthogonal by Löwdin's method, and our own script averages over energy, so counts and shares are approximate.", "A shell's centre is the mean energy of the middle 80% of its filled states, over all its element's atoms, and its marks are the means around their 10% and 90% points. Its count includes its share of the bonds, so a formally empty shell has one too.", "Energies are from the Fermi level, and states are counted down to −12 eV, or −17 for Ba 5p. A shell may have gaps between its marks, so its centre is a mean and needn't be a level. Weight in a distant band can pull a mark far out, and the centre too.", "Densities of states are of both spins, and are converged to about 5%, except beside narrow peaks and in dips. Those at the Fermi level are averaged over about 0.1 eV, so beside a steep edge they take in its tail.", "The rest of the states lies in shells that aren't named, such as most elements' outer s, or in no orbital, as between the atoms. Most metals' empty p shells aren't projected on, so their neighbours' counts and shares take in part of that weight.", "The empty d shell of Ba is projected on for the shares, and not for the counts.", "The d shell of Ba is wide enough to take in part of the neighbours' states, so its weight at the Fermi level can be too high.", "These states are calculated without spin–orbit coupling, which would split Ba 5p and Pt 5d."], "structure": {"cell": {"a": 14.998, "b": 4.477, "c": 13.602, "beta": 105.64}, "sites": [["Ba", "2a", 0, 0, 0], ["Ba", "2a", 0.0754, 0, 0.567], ["Ba", "2a", 0.2963, 0, 0.4222], ["Ba", "2a", 0.3821, 0, 0.7312], ["Ba", "2a", 0.539, 0, 0.2817], ["Ba", "2a", 0.6937, 0, 0.834], ["Ba", "2a", 0.7733, 0, 0.1416], ["Pd", "2a", 0.0379, 0, 0.7831], ["Pd", "2a", 0.343, 0, 0.9691], ["Pd", "2a", 0.7309, 0, 0.5934], ["Pd", "2a", 0.9214, 0, 0.3572], ["Pt", "2a", 0.153, 0, 0.2085]], "relaxed_in": "r²SCAN", "starting_structure": "a calculated one from the Alexandria database"}, "values": {"filled_shells": {"Ba 5p": {"electrons_per_atom": 6.0, "centre_eV": -14.03, "lower_mark_eV": -14.3, "upper_mark_eV": -13.8}, "Pd 4d": {"electrons_per_atom": 9.7, "centre_eV": -2.62, "lower_mark_eV": -3.0, "upper_mark_eV": -2.4}, "Pt 5d": {"electrons_per_atom": 9.5, "centre_eV": -2.86, "lower_mark_eV": -3.1, "upper_mark_eV": -2.5}}, "states_at_the_fermi_level_per_eV_per_atom": 0.51, "mean_states_per_eV_per_atom_in_ranges_from_the_fermi_level": {"−1.5 to 0 eV": 0.33, "−0.3 to 0 eV": 0.56, "0 to 0.3 eV": 0.49, "0 to 1.5 eV": 0.86}, "shares_at_the_fermi_level_percent": {"Ba 5d": 65, "Pd 4d": 3, "Pt 5d": 1, "the rest": 31}, "states_at_the_fermi_level_per_eV_per_atom_of_its_element": {"Ba 5d": 0.56, "Pd 4d": 0.049, "Pt 5d": 0.038}}, "ground_state": {"method": "r²SCAN", "program": "our DFT code", "energy_above_hull_meV_per_atom": 44, "magnetic_order": "none"}, "notes_on_the_results": {"notes": ["Within 1.5 eV of the Fermi level the density of states, per eV and atom and averaged over about 0.1 eV, is highest (1.47) at the upper end of that range. Within 1.5 eV of the Fermi level it is lowest (0.010) at −1.00 eV."]}, "run_times": {"this_property": ["Our DFT code, r²SCAN single point with density of states, 2 runs (12 atoms, 192 k-points, 1,125-point k-mesh for the density of states): 2.9 to 3.6 min each on 16 vCPUs (AMD EPYC).", "Of these, the runs added for the analysis of the shells (methods run: r²SCAN) used 58 vCPU-minutes.", "Of these, the runs added for the analysis of the Fermi level (methods run: r²SCAN) used 46 vCPU-minutes.", "A calculation may also rest on runs that weren't added for it."]}}